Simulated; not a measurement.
{"formula": "Ca2Cu2Ge3", "space_group": "Cmcm", "property": "electric field gradients and quadrupole couplings", "method": {"name": "r²SCAN", "program": "dft", "known_error": "In our tests on 74 crystals, 83 quadrupole couplings of various elements lay typically 10% from the measured ones, and within 25% four times in five, though small ones can be far off."}, "notes": ["The gradients are for atoms at rest. Vzz is the tensor's principal value of largest size. A coupling is the size of eQVzz/h, for the isotope's tabulated quadrupole moment Q (Stone, IAEA, INDC(NDS)-0833, 2021). A site's number counts its element's sites in the structure's order."], "caution": "Some of these results are doubtful; see the notes after them.", "values": {"sites": {"Ca1": {"Vzz_1e21_V_per_m2": 0.64, "asymmetry": 0.88, "isotope": "43Ca", "quadrupole_coupling_size_MHz": 0.63, "highest_NQR_line_MHz": 0.124}, "Ca2": {"Vzz_1e21_V_per_m2": 1.36, "asymmetry": 0.35, "isotope": "43Ca", "quadrupole_coupling_size_MHz": 1.34, "highest_NQR_line_MHz": 0.283}, "Cu": {"Vzz_1e21_V_per_m2": 1.48, "asymmetry": 0.96, "Vzz_axis": "along a", "isotope": "63Cu", "quadrupole_coupling_size_MHz": 7.88, "highest_NQR_line_MHz": 4.51}, "Ge1": {"Vzz_1e21_V_per_m2": 5.79, "asymmetry": 0.48, "isotope": "73Ge", "quadrupole_coupling_size_MHz": 27.5, "highest_NQR_line_MHz": 4.49}, "Ge2": {"Vzz_1e21_V_per_m2": 3.79, "asymmetry": 0.57, "isotope": "73Ge", "quadrupole_coupling_size_MHz": 18.0, "highest_NQR_line_MHz": 2.91}}}, "structure": {"cell": {"a": 4.301, "b": 18.21, "c": 6.749}, "sites": [["Ca", "4c", 0, 0.0564, 0.25], ["Ca", "4c", 0, 0.84, 0.25], ["Cu", "8f", 0, 0.311, 0.5641], ["Ge", "4c", 0, 0.2256, 0.25], ["Ge", "8f", 0, 0.4375, 0.0686]], "relaxed_in": "r²SCAN", "starting_structure": "a calculated one from the Alexandria database"}, "ground_state": {"method": "r²SCAN", "program": "dft", "energy_above_hull_meV_per_atom": 32, "magnetic_order": "none"}, "notes_on_the_results": {"notes": ["At Cu, a coarser mesh of k-points changes the gradient by 9%.", "By Löwdin's projections, Cu's d orbitals hold 9.73 electrons, and dxy + dx²−y² − (dxz + dyz)/2 − dz² is 0.00, with z along the axis of Vzz. These counts move charge from anions to cations, so they compare only between sites with like neighbours, and to about 0.03 electron. A positive imbalance makes Vzz more positive, but uneven p orbitals, which aren't counted, often outweigh it.", "At Ca1, Ca2, Ge1 and Ge2, a coarser mesh of k-points may change the gradient by up to a quarter, or by 0.04 × 10²¹ V/m² where it is small.", "Where the asymmetry is near 1, Vzz's sign and axis say little."]}, "run_times": {"this_property": ["r²SCAN single point with electric field gradients, 2 runs (14 atoms): 12 s (360 k-points) and 25 s (750 k-points) on 16 vCPUs (AMD EPYC).", "r²SCAN single point (14 atoms, 360 k-points): 21 s on 16 vCPUs (AMD EPYC).", "Together these used 15 vCPU-minutes."]}}